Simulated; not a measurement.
{"material": "amorphous SiO₂/largely crystalline HfO₂ with an oxide layer of 75% Ba and 25% Dy", "family": "dipole layers between amorphous silica and largely crystalline hafnia", "design": {"dopant": "Ba", "codopant": "Dy", "share": 25}, "added_cations_1e14_per_cm2": {"Ba": 5.44, "Dy": 1.81}, "method": "Learned potentials made this structure. NEP89 quenched the two films, and PET-MAD relaxed them, and then, with every mass set to 25 u, melted the middle of the stack at 5000 K, held it at 3200 K for 4.5 ps, cooled it to 1400 K in 9 ps and then to 100 K, and relaxed it. r²SCAN in our DFT code at 500 eV (PAW, Γ point, dipole correction) then relaxed it for up to 12 steps, towards 0.12 eV/Å. Atoms tagged 0 stayed where the potentials put them, and those tagged 2 moved as one body. The undoped stacks' and crystalline oxides' values were calculated beforehand in our DFT code, with the same PAW files. A threshold shift is the vacuum step of a blank, which is the same stack with a layer of HfO₂, less this stack's. The learned potential is poor for open 4f shells, so it melted Y in place of Dy, and only the DFT relaxation tells the two apart. There Dy is trivalent, with its 4f electrons held in the core, so their levels are left out of the gap.", "check_against_measurements": "This method missed its check: for six elements, differences between mean shifts were 0.32 V off, where 0.25 was allowed and predicting no change gives 0.44. That supports a large change's direction, and not its size. The other quantities are unchecked. No measured shift was compared for Ba. Measured with Dy alone, in other stacks: about −0.25 V from a 1 nm cap, of which an unknown share reached the interface (Van Elshocht et al., Journal of Vacuum Science and Technology B 27, 209, 2009).", "limits": "There is no silicon channel, gate metal or fixed charge, and the layer was put at the interface by hand. The potentials have no explicit long-range electrostatics. PET-MAD's energies favour large dipoles more than r²SCAN's do, so it probably exaggerates differences between layers. The slab's free faces can set its gap. The melt's height is fixed by an assumed volume for each oxide, which the added thickness mostly repeats.", "note": "This is one small glass. Its step scatters from glass to glass by 0.6 to 1.2 V, depending on the layer, so only the mean of many is a prediction. A state's shares are as our DFT code divides it among the atoms, and another division would give other shares.", "caution": "Some of these results are doubtful; see the notes after them.", "zero_of_the_shifts": "The blank only adds HfO₂ to HfO₂, which should shift nothing, yet its vacuum step lies 0.26 ± 0.05 V from that of the stack with no layer, for an unknown cause. So the zero of these shifts is unsure by about that much, and those from the blank were mostly more negative than the measured ones.", "threshold_shift_of_all_cells_V": {"mean": -1.202, "standard_error": 0.08, "cells": 128, "mean_from_the_stack_with_no_layer": -0.937}, "r2SCAN": {"vacuum_step_hafnia_less_silica_eV": -1.143, "slab_gap_eV": 3.611, "highest_filled_state_shares": {"Si": 0.02, "O": 0.94, "Hf": 0.02, "Ba": 0.01, "Dy": 0.01}, "lowest_empty_state_shares": {"Si": 0.0, "O": 0.48, "Hf": 0.27, "Ba": 0.24, "Dy": 0.0}, "threshold_shift_V": -0.473, "largest_force_left_eV_per_angstrom": 0.109, "dopants": {"Ba": {"effective_coordination_number": 5.06, "oxygen_bond_angstrom": 2.681, "share_of_its_oxygens_on_Si": 0.6, "share_of_its_oxygens_on_Hf": 0.4}, "Dy": {"effective_coordination_number": 6.18, "oxygen_bond_angstrom": 2.314, "share_of_its_oxygens_on_Si": 0.58, "share_of_its_oxygens_on_Hf": 0.58}}, "Si_O_Si_bridges": 41, "oxygens_on_one_Si": 14, "O_O_bonds": 0}, "structure_from_the_learned_potentials": {"cell_angstrom": [10.5, 10.5, 30.0], "elements": "Si O Si O O O O O O Si O O O O Si Si O Si O Si O O O O Si O Si Si O O Si O O Si Si Si O O O Si O Si O O O Si Si Si Si O O O O O O O O O O O Si Si O O Si O O Si O O O O Hf O O O O O O O O O O O Hf Hf Hf O Hf O O O O O Hf Hf O O Hf O Hf O O O Hf O O O O Hf Hf O O Hf O O O O Hf Hf O O Hf Hf O O Hf O O Hf O O O Hf Hf O O O Hf O Hf O Hf O Ba Ba Dy O O O Dy Ba Ba O O O O Ba O O Ba", "tags": "11101010110010101110000110000110000010011010110111100110111000100001110011112122211211121222111221212222121122212221211121121112211112211221222211111111111111111", "positions_angstrom": [[5.698, 3.168, 14.822], [10.075, 1.38, 10.43], [2.66, 8.842, 11.796], [9.895, 1.526, 6.402], [4.557, 4.273, 14.675], [2.95, 8.216, 5.68], [3.191, 9.001, 10.255], [3.954, 6.67, 9.104], [0.967, 4.271, 14.634], [0.971, 0.081, 13.468], [7.539, 0.433, 5.633], [5.524, 9.154, 5.605], [1.574, 10.027, 12.048], [8.316, 4.594, 8.045], [7.371, 1.244, 13.582], [4.426, 3.384, 8.928], [2.655, 3.508, 12.847], [7.315, 4.221, 9.269], [1.984, 2.247, 10.673], [0.412, 2.685, 6.945], [1.203, 8.597, 7.591], [1.874, 0.763, 8.569], [1.94, 2.366, 6.528], [7.64, 5.323, 10.438], [8.697, 5.17, 11.724], [10.326, 4.081, 6.38], [7.068, 9.426, 6.075], [8.041, 10.284, 8.674], [0.317, 2.795, 8.574], [3.858, 1.258, 12.425], [1.71, 2.943, 14.157], [9.375, 7.399, 7.625], [2.1, 6.208, 7.174], [9.219, 7.242, 6.008], [4.06, 9.236, 6.334], [2.875, 1.327, 7.379], [0.834, 1.717, 13.461], [3.12, 4.274, 8.599], [8.546, 5.795, 5.682], [8.868, 2.27, 11.082], [6.532, 2.666, 13.484], [1.636, 7.568, 6.401], [8.031, 5.736, 13.037], [5.764, 4.244, 8.574], [7.64, 2.801, 10.068], [3.21, 2.519, 11.683], [8.265, 1.59, 6.51], [4.358, 8.211, 9.369], [0.694, 6.881, 10.736], [4.378, 3.04, 10.553], [7.756, 10.155, 10.204], [0.289, 7.352, 5.475], [3.415, 0.221, 6.335], [9.97, 6.176, 11.465], [5.687, 8.373, 10.189], [9.588, 9.929, 8.339], [9.371, 3.684, 11.718], [3.815, 8.724, 12.896], [6.42, 10.44, 13.312], [7.849, 1.303, 8.089], [10.303, 8.498, 8.388], [2.657, 5.803, 8.648], [1.447, 5.9, 9.711], [7.112, 9.356, 7.707], [8.732, 4.411, 6.501], [4.313, 8.902, 7.885], [8.168, 8.371, 5.473], [0.939, 1.71, 9.595], [1.781, 7.412, 11.829], [0.027, 8.123, 9.94], [4.19, 2.051, 8.025], [7.878, 3.098, 6.009], [3.937, 8.398, 17.625], [7.609, 8.264, 20.35], [0.81, 5.789, 20.921], [9.462, 8.732, 18.776], [0.717, 4.252, 24.526], [6.716, 2.997, 19.411], [4.218, 4.252, 24.526], [0.718, 9.501, 24.526], [9.47, 1.843, 22.516], [4.252, 5.968, 20.746], [5.338, 1.724, 15.536], [7.718, 9.5, 24.525], [7.487, 9.453, 18.565], [5.92, 1.435, 20.273], [6.133, 6.833, 20.163], [4.22, 9.5, 24.526], [2.426, 6.974, 20.376], [5.969, 9.818, 22.706], [5.967, 1.845, 22.517], [9.47, 9.817, 22.705], [7.888, 5.801, 20.879], [5.776, 8.134, 18.53], [2.145, 0.612, 16.606], [2.468, 8.35, 24.097], [4.215, 7.06, 24.464], [0.913, 8.361, 20.265], [9.469, 3.101, 24.099], [7.697, 9.496, 16.617], [4.219, 5.686, 22.996], [7.721, 4.251, 24.527], [7.721, 7.059, 24.466], [4.22, 1.811, 24.473], [9.456, 7.333, 20.407], [2.468, 4.57, 22.708], [10.288, 7.991, 16.097], [2.192, 6.62, 18.4], [9.47, 4.565, 22.704], [5.969, 3.1, 24.1], [9.47, 8.35, 24.097], [9.682, 3.222, 20.04], [0.719, 7.059, 24.47], [4.22, 0.438, 23.0], [2.463, 7.096, 22.512], [6.589, 5.599, 18.701], [0.72, 1.81, 24.472], [4.047, 0.694, 20.784], [9.421, 9.839, 15.644], [0.488, 7.775, 17.901], [2.47, 1.848, 22.518], [3.559, 8.615, 19.826], [9.387, 1.336, 20.241], [2.469, 3.102, 24.101], [0.178, 0.487, 16.522], [7.623, 0.564, 20.912], [2.348, 10.245, 19.859], [5.97, 4.568, 22.708], [5.97, 7.094, 22.514], [8.29, 4.466, 19.081], [8.676, 0.769, 18.519], [3.952, 9.998, 16.459], [9.67, 6.156, 18.757], [7.72, 0.436, 22.999], [0.718, 5.687, 22.996], [6.741, 3.777, 15.925], [8.736, 3.575, 17.451], [7.719, 1.809, 24.468], [0.72, 0.438, 23.0], [2.4, 1.279, 18.552], [7.721, 5.685, 22.997], [9.472, 7.093, 22.514], [5.969, 8.351, 24.096], [2.47, 9.822, 22.709], [9.092, 4.972, 15.303], [4.627, 4.789, 17.258], [7.326, 1.859, 17.001], [2.492, 2.226, 15.418], [8.304, 1.342, 12.256], [2.055, 10.192, 14.628], [4.354, 0.047, 14.268], [7.54, 8.249, 11.896], [5.484, 0.508, 10.57], [6.058, 0.446, 18.59], [10.042, 9.839, 13.729], [8.214, 1.12, 14.975], [3.967, 7.011, 16.31], [1.77, 3.319, 20.308], [1.924, 9.294, 17.91], [0.724, 0.649, 20.785], [2.966, 6.129, 14.065]]}, "structure_after_r2SCAN": {"cell_angstrom": [10.5, 10.5, 30.0], "elements": "Si O Si O O O O O O Si O O O O Si Si O Si O Si O O O O Si O Si Si O O Si O O Si Si Si O O O Si O Si O O O Si Si Si Si O O O O O O O O O O O Si Si O O Si O O Si O O O O Hf O O O O O O O O O O O Hf Hf Hf O Hf O O O O O Hf Hf O O Hf O Hf O O O Hf O O O O Hf Hf O O Hf O O O O Hf Hf O O Hf Hf O O Hf O O Hf O O O Hf Hf O O O Hf O Hf O Hf O Ba Ba Dy O O O Dy Ba Ba O O O O Ba O O Ba", "tags": "11101010110010101110000110000110000010011010110111100110111000100001110011112122211211121222111221212222121122212221211121121112211112211221222211111111111111111", "positions_angstrom": [[5.58, 3.22, 14.674], [10.048, 1.379, 10.419], [2.575, 8.888, 11.73], [9.895, 1.526, 6.402], [4.438, 4.312, 14.501], [2.95, 8.216, 5.68], [3.133, 9.005, 10.2], [3.954, 6.67, 9.104], [0.77, 4.345, 14.495], [0.842, 0.13, 13.348], [7.539, 0.433, 5.633], [5.524, 9.154, 5.605], [1.48, 10.072, 11.94], [8.316, 4.594, 8.045], [7.261, 1.277, 13.498], [4.426, 3.384, 8.928], [2.524, 3.549, 12.788], [7.305, 4.23, 9.257], [1.961, 2.259, 10.643], [0.412, 2.685, 6.945], [1.203, 8.597, 7.591], [1.874, 0.763, 8.569], [1.94, 2.366, 6.528], [7.622, 5.336, 10.416], [8.656, 5.171, 11.713], [10.326, 4.081, 6.38], [7.068, 9.426, 6.075], [8.041, 10.284, 8.674], [0.317, 2.795, 8.574], [3.786, 1.303, 12.422], [1.522, 3.009, 14.06], [9.375, 7.399, 7.625], [2.1, 6.208, 7.174], [9.219, 7.242, 6.008], [4.06, 9.236, 6.334], [2.875, 1.327, 7.379], [0.681, 1.763, 13.35], [3.12, 4.274, 8.599], [8.546, 5.795, 5.682], [8.837, 2.276, 11.055], [6.44, 2.702, 13.361], [1.636, 7.568, 6.401], [7.95, 5.743, 13.002], [5.764, 4.244, 8.574], [7.616, 2.806, 10.04], [3.158, 2.56, 11.667], [8.265, 1.59, 6.51], [4.338, 8.218, 9.368], [0.648, 6.863, 10.716], [4.351, 3.068, 10.557], [7.736, 10.151, 10.195], [0.289, 7.352, 5.475], [3.415, 0.221, 6.335], [9.946, 6.163, 11.48], [5.645, 8.4, 10.219], [9.588, 9.929, 8.339], [9.326, 3.688, 11.701], [3.718, 8.776, 12.837], [6.324, 10.466, 13.23], [7.849, 1.303, 8.089], [10.303, 8.498, 8.388], [2.657, 5.803, 8.648], [1.438, 5.898, 9.707], [7.112, 9.356, 7.707], [8.732, 4.411, 6.501], [4.313, 8.902, 7.885], [8.168, 8.371, 5.473], [0.919, 1.699, 9.587], [1.711, 7.457, 11.792], [-0.025, 8.105, 9.935], [4.19, 2.051, 8.025], [7.878, 3.098, 6.009], [3.696, 8.399, 17.473], [7.363, 8.258, 20.15], [0.519, 5.809, 20.727], [9.231, 8.746, 18.599], [0.437, 4.262, 24.334], [6.439, 3.005, 19.197], [3.938, 4.262, 24.334], [0.438, 9.511, 24.335], [9.19, 1.853, 22.325], [3.978, 5.944, 20.553], [5.196, 1.782, 15.395], [7.438, 9.51, 24.334], [7.253, 9.437, 18.362], [5.657, 1.432, 20.07], [5.873, 6.844, 19.979], [3.939, 9.511, 24.334], [2.17, 6.966, 20.196], [5.689, 9.828, 22.515], [5.687, 1.855, 22.325], [9.189, 9.828, 22.514], [7.62, 5.805, 20.694], [5.524, 8.15, 18.369], [1.95, 0.647, 16.479], [2.188, 8.36, 23.905], [3.935, 7.071, 24.272], [0.661, 8.361, 20.083], [9.189, 3.111, 23.907], [7.497, 9.402, 16.419], [3.939, 5.696, 22.804], [7.44, 4.262, 24.335], [7.441, 7.069, 24.275], [3.94, 1.821, 24.282], [9.214, 7.339, 20.219], [2.188, 4.58, 22.516], [10.081, 7.99, 15.923], [1.945, 6.621, 18.214], [9.189, 4.575, 22.512], [5.689, 3.111, 23.908], [9.189, 8.36, 23.906], [9.408, 3.229, 19.89], [0.438, 7.069, 24.279], [3.94, 0.449, 22.809], [2.183, 7.106, 22.321], [6.322, 5.61, 18.519], [0.439, 1.82, 24.28], [3.796, 0.691, 20.604], [9.23, 9.862, 15.499], [0.256, 7.793, 17.73], [2.19, 1.858, 22.326], [3.305, 8.601, 19.681], [9.122, 1.344, 20.069], [2.188, 3.113, 23.909], [-0.011, 0.47, 16.4], [7.352, 0.58, 20.722], [2.092, 10.238, 19.698], [5.69, 4.578, 22.516], [5.689, 7.104, 22.323], [8.029, 4.483, 18.932], [8.451, 0.758, 18.34], [3.757, 10.031, 16.358], [9.404, 6.166, 18.558], [7.44, 0.446, 22.807], [0.438, 5.698, 22.805], [6.58, 3.842, 15.798], [8.542, 3.58, 17.333], [7.439, 1.819, 24.277], [0.44, 0.448, 22.808], [2.189, 1.309, 18.419], [7.441, 5.695, 22.805], [9.192, 7.104, 22.323], [5.688, 8.361, 23.905], [2.19, 9.832, 22.517], [8.947, 5.135, 15.322], [4.366, 4.736, 17.101], [7.116, 1.921, 16.889], [2.26, 2.326, 15.368], [8.236, 1.346, 12.207], [1.926, 10.262, 14.509], [4.257, 0.038, 14.206], [7.579, 8.287, 11.899], [5.454, 0.52, 10.591], [5.846, 0.455, 18.394], [9.919, 9.865, 13.599], [8.067, 1.147, 14.908], [3.806, 7.019, 16.165], [1.506, 3.329, 20.113], [1.699, 9.313, 17.754], [0.458, 0.655, 20.594], [2.844, 6.162, 13.921]]}, "notes_on_the_results": {"known_limit": "Where our DFT code holds a lanthanide's 4f shell in the core, it uses pslibrary's PAW files with an added f projector. That projector was set by agreement with VASP, so a repeat in VASP isn't wholly independent. "}, "run_times": ["melt and quench of 2 cells with the learned potential PET-MAD, 64 runs (161 atoms): 2,192 to 5,043 s each on 4 vCPUs (AMD EPYC, Intel Xeon).", "r²SCAN relaxation in our DFT code, 128 runs (161 atoms): 113 to 1,314 s each on 16 vCPUs (AMD EPYC, Intel Xeon).", "HSE06 single point in our DFT code, 4 runs (161 atoms): 537 to 1,134 s each on 16 vCPUs (AMD EPYC, Intel Xeon)."]}